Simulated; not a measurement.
{"formula": "Se2S", "space_group": "C2", "property": "dielectric response", "method": {"name": "r²SCAN perturbation theory for the field, and r²SCAN+rVV10 finite displacements for the vibrations, at 0 K", "program": "dft", "known_error": "In our tests against measurements, in r²SCAN, electronic permittivities of main-group and closed-shell compounds were typically 4% too high (65 crystals), and static ones under 20 were 4% off (85, mostly measured at room temperature)."}, "notes": ["In our tests on crystals that have gaps under 1.5 eV and no Pb or Bi, the electronic permittivity was up to 40% off.", "The indices and the reflectance, at normal incidence, hold well below the gap and above the vibrations, and the polarisability is by Clausius and Mossotti's relation. A single permittivity is a mean over directions, and the single index and the reflectance follow from the mean electronic permittivity. The principal indices are listed lowest first, and the birefringence is their spread.", "Tensors have x along a and y in the plane of a and b, and a Born tensor is that of the atom at its site's listed position, with a row for each direction of the field.", "The listed frequencies are harmonic, at Γ and transverse, with each degenerate set given once. Stability away from Γ wasn't calculated.", "The static permittivity is for a cell that keeps its shape, so it leaves out any part from a piezoelectric strain.", "The remaining notes are on the crystal's structure and ground state.", "The gap in r²SCAN+rVV10 is typically 20 to 30% too narrow, by our tests."], "values": {"static_permittivity": 8.89, "electronic_permittivity": 8.18, "ionic_permittivity": 0.7, "refractive_index": 2.86, "principal_refractive_indices": [2.49, 2.68, 3.342], "birefringence": 0.852, "reflectance_below_the_gap": 0.232, "electronic_polarisability_Å3_per_formula_unit": 13.2, "static_permittivity_tensor": [[7.92, 0, 0.14], [0, 6.55, 0], [0.14, 0, 12.2]], "electronic_permittivity_tensor": [[7.18, 0, -0.03], [0, 6.2, 0], [-0.03, 0, 11.2]], "born_charges_e": [{"site": "Se", "mean": 0.27, "tensor": [[0.39, 0.73, -0.12], [0.76, 0.06, 0.39], [-0.14, 0.8, 0.36]]}, {"site": "S", "mean": -0.55, "tensor": [[-0.79, 0, 0.23], [0, -0.12, 0], [0.28, 0, -0.73]]}], "infrared_active_frequencies_cm-1": [113, 164, 189, 230, 329, 331], "permittivity_that_each_adds": [0.33, 0.11, 0.22, 0.0, 0.04, 0.01], "other_optical_frequencies_cm-1": [], "highest_polar_longitudinal_frequency_cm-1": 331}, "structure": {"cell": {"a": 7.288, "b": 4.448, "c": 4.824, "beta": 90.69}, "sites": [["Se", "4c", 0.1148, 0, 0.3256], ["S", "2a", 0, 0.6933, 0]], "relaxed_in": "r²SCAN+rVV10", "starting_structure": "a calculated one from the Alexandria database"}, "ground_state": {"method": "r²SCAN+rVV10", "program": "dft", "energy_above_hull_meV_per_atom": 35, "magnetic_order": "none"}, "notes_on_the_results": {"notes": ["Of the 0.70 that the ions add to the mean permittivity, 0.33 comes from the vibration at 113 cm⁻¹ (kinetic energy 86% Se and 14% S), 0.22 from that at 189 cm⁻¹ (72% S and 28% Se) and 0.11 from that at 164 cm⁻¹ (88% Se and 12% S). The polar vibrations' mean frequency, weighted by what each adds and taken over inverse squares, is 139 cm⁻¹.", "The lowest optical vibration's kinetic energy is 86% Se and 14% S, and the highest one's 71% S and 29% Se."]}, "run_times": {"this_property": ["r²SCAN+rVV10 finite-difference Γ-point phonons with their ground state (3 atoms, 180 k-points): 21 s on 16 vCPUs (AMD EPYC).", "r²SCAN DFPT permittivity and Born charges with their ground state (3 atoms, 180 k-points, further k-points of its own for the field's response): 40 s on 4 vCPUs (AMD EPYC).", "Together these used 8.3 vCPU-minutes."]}}